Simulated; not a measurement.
{"formula": "C2H7MnO8P", "space_group": "P2_1/c", "property": "band gap and magnetic moments under pressure", "method": {"name": "r²SCAN+U+rVV10 (U = 1.7 eV on Mn), from cells of slightly less and more volume with the shape and atoms relaxed, at 0 K", "program": "dft", "known_error": "In our tests of r²SCAN on nine mostly stiff crystals without moments, the gap's dE/d ln V was on average 1.0 eV from the measured one and its dE/dP 7 meV per GPa, though a soft crystal's error per GPa can be many times that, and those tests say nothing of a magnet's slopes."}, "notes": ["Its molecules, chains or layers are only weakly bound to one another, so the modulus, and any slope per GPa, is rough.", "The remaining notes are on the crystal's structure and ground state.", "In our tests on oxides, the gap in r²SCAN with a U missed measured ones by 0.5 eV on average, and was about as often too wide as too narrow.", "r²SCAN+U+rVV10 can choose the wrong magnetic order, or give one to a crystal that really has none."], "caution": "The crystal's structure or ground state is in some doubt; see the notes after the results.", "values": {"gap_slope_with_pressure_meV_per_GPa": -87.8, "gap_slope_with_log_volume_eV": 3.44, "least_direct_gap_slope_with_log_volume_eV": 3.41, "log_moment_slope_with_log_volume": 0.01, "hydrostatic_bulk_modulus_GPa": 39.2}, "structure": {"cell": {"a": 5.742, "b": 15.526, "c": 7.801, "beta": 108.91}, "sites": [["Mn", "4e", 0.237, 0.1347, 0.4855], ["H", "4e", 0.0256, 0.7256, 0.7605], ["H", "4e", 0.0472, 0.5714, 0.8225], ["H", "4e", 0.2199, 0.6301, 0.9748], ["H", "4e", 0.2195, 0.6936, 0.5007], ["H", "4e", 0.2742, 0.0708, 0.9955], ["H", "4e", 0.4596, 0.5213, 0.1512], ["H", "4e", 0.445, 0.5531, 0.7108], ["C", "4e", 0.1394, 0.5731, 0.3596], ["C", "4e", 0.2086, 0.6677, 0.3677], ["P", "4e", 0.4876, 0.1792, 0.1641], ["O", "4e", 0.0201, 0.0446, 0.2811], ["O", "4e", 0.0342, 0.7138, 0.2242], ["O", "4e", 0.0567, 0.6282, 0.8808], ["O", "4e", 0.258, 0.5284, 0.4933], ["O", "4e", 0.2869, 0.1363, 0.0005], ["O", "4e", 0.4351, 0.2264, 0.666], ["O", "4e", 0.4576, 0.0415, 0.6626], ["O", "4e", 0.4889, 0.6327, 0.1585]], "relaxed_in": "r²SCAN+U+rVV10 (U = 1.7 eV on Mn)", "starting_structure": "a measured one from the Crystallography Open Database"}, "ground_state": {"method": "r²SCAN+U+rVV10", "program": "dft", "energy_above_hull_meV_per_atom": 94, "band_gap_eV": 4.25, "magnetic_order": "antiferromagnetic", "kind_of_order_is_decided_in_this_method": false}, "notes_on_the_results": {"notes": ["With 2% less and more volume (steps of 0.02 in ln V), and the shape and atoms relaxed, in the same magnetic order, the pressure changes by +0.82 and −0.74 GPa, which is a bulk modulus of 39.2 GPa. Each 1% of volume changes a by 0.42%, b by 0.18% and c by 0.56%, and the angles too.", "The r²SCAN+U+rVV10 gap changes by −70 meV when squeezed and by +68 meV when stretched, so dE/d ln V is 3.44 eV and dE/dP is −87.8 meV per GPa.", "The least direct gap changes by −69 meV when squeezed and by +67 meV when stretched, so its dE/d ln V is 3.41 eV and its dE/dP is −87.0 meV per GPa.", "The integral of the spin density's size, which is 0.26 μB per atom, changes by −0.01% when squeezed and by +0.01% when stretched, so d ln m/d ln V is 0.01.", "The remaining notes are on the crystal's structure and ground state.", "The magnetic order is undecided, since the lowest states are too close to rank with confidence."]}, "run_times": {"this_property": ["r²SCAN+U+rVV10 relaxation in a fixed cell, 7 runs (76 atoms, 60 k-points, spin-polarised): from 56 s (1 step) to 7.0 min (9 steps) on 16 vCPUs, summing to 27 min.", "r²SCAN+U+rVV10 single point with band energies, 3 runs (76 atoms, 60 k-points, bands at 48 k-points, spin-polarised): 61 to 94 s each on 16 vCPUs (AMD EPYC), summing to 3.8 min.", "Together these used 8.2 vCPU-hours."]}}